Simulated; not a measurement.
{"formula": "LuAlO3", "space_group": "R-3c", "property": "electric field gradients and quadrupole couplings", "method": {"name": "r²SCAN", "program": "dft", "known_error": "In our tests on 74 crystals, 83 quadrupole couplings of various elements lay typically 10% from the measured ones, and within 25% four times in five, though small ones can be far off."}, "notes": ["The gradients are for atoms at rest. Vzz is the tensor's principal value of largest size. A coupling is the size of eQVzz/h, for the isotope's tabulated quadrupole moment Q (Stone, IAEA, INDC(NDS)-0833, 2021).", "Spin–orbit coupling is left out, which can move the gradients at and beside Lu. In our tests it moved some heavy elements' by next to nothing, and Bi's in Bi₂Se₃ by over half.", "The remaining notes are on the crystal's structure and ground state.", "The gap in r²SCAN is typically 20 to 30% too narrow, by our tests."], "caution": "The crystal's structure or ground state is in some doubt; see the notes after the results.", "structure": {"cell": {"a": 5.225, "c": 12.522}, "sites": [["Lu", "6a", 0, 0, 0.25], ["Al", "6b", 0, 0, 0], ["O", "18e", 0.4168, 0, 0.25]], "relaxed_in": "r²SCAN", "starting_structure": "a calculated one from the Open Quantum Materials Database"}, "values": {"sites": {"Lu": {"Vzz_1e21_V_per_m2": 26.9, "asymmetry": 0.0, "isotope": "175Lu", "quadrupole_coupling_size_MHz": 2271, "highest_NQR_line_MHz": 487}, "Al": {"Vzz_1e21_V_per_m2": 0.41, "asymmetry": 0.0, "Vzz_axis": "along c", "isotope": "27Al", "quadrupole_coupling_size_MHz": 1.46, "highest_NQR_line_MHz": 0.439}, "O": {"Vzz_1e21_V_per_m2": 2.41, "asymmetry": 0.74, "isotope": "17O", "quadrupole_coupling_size_MHz": 1.49, "highest_NQR_line_MHz": 0.413}}}, "ground_state": {"method": "r²SCAN", "program": "dft", "energy_above_hull_meV_per_atom": 63, "magnetic_order": "none"}, "notes_on_the_results": {"notes": ["By Löwdin's projections, Al's p orbital along the axis of Vzz holds 0.46 electrons, and the two across it 0.45 each on average. These counts move charge from anions to cations, so they compare only between sites with like neighbours, and to about 0.03 electron. In our tests an imbalance of under 0.2 electron followed the gradient poorly.", "The remaining notes are on the crystal's structure and ground state.", "Another structure of this formula, one from the Materials Project in space group Pnma, lies 55 meV per atom below the crystal."]}, "run_times": {"this_property": ["r²SCAN single point with electric field gradients (10 atoms, 7×7×7 k-mesh): 7 s on 4 vCPUs (AMD EPYC).", "r²SCAN single point (10 atoms, 7×7×7 k-mesh): 7 s on 4 vCPUs (AMD EPYC).", "Together these used 56 vCPU-seconds."]}}